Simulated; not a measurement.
{"formula": "YMgInTe3", "space_group": "Cmcm", "property": "effective masses", "method": {"name": "r²SCAN+rVV10 without spin–orbit coupling or phonons, as the bare bands' conductivity masses, averaged over each edge's carriers at 300 K", "program": "The DFT code and BoltzTraP2 26.3.1", "known_error": "In our tests against HSE06 with spin–orbit coupling, r²SCAN's mean masses were 8% off for the electrons of 12 semiconductors and 13% off for the holes of nine, which were mostly too light."}, "notes": ["A carrier's mass is the harmonic mean over directions.", "The distance to the next band is the least at one k-point, among the states within 0.1 eV of the edge.", "Spin–orbit coupling on its heavy atoms can change the masses markedly.", "Coordinates of k are in the reciprocal axes of the conventional cell.", "The remaining notes are on the crystal's structure and ground state.", "The gap in r²SCAN+rVV10 is typically 20 to 30% too narrow, by our tests."], "values": {"electron_mass_mₑ": 0.61, "electron_masses_by_direction_mₑ": {"along b": 0.43, "along a": 0.45, "along c": 2.6}, "electron_density_of_states_mass_mₑ": 2.3, "effective_density_of_conduction_states_at_300_K_per_cm3": 8.6e+19, "conduction_bottom_at": "zone-boundary point k = (0.5, 0.5, 0)", "distance_to_the_next_conduction_band_eV": 0.0, "hole_mass_mₑ": 0.61, "hole_masses_by_direction_mₑ": {"along a": 0.4, "along b": 0.59, "along c": 1.4}, "hole_density_of_states_mass_mₑ": 1.2, "effective_density_of_valence_states_at_300_K_per_cm3": 3.1e+19, "valence_top_at": "near k = (0, 0.52, 0)", "distance_to_the_next_valence_band_eV": 0.23}, "structure": {"cell": {"a": 4.444, "b": 14.933, "c": 11.675}, "sites": [["Y", "4a", 0, 0, 0], ["Mg", "4c", 0, 0.4628, 0.25], ["In", "4c", 0, 0.7542, 0.25], ["Te", "4c", 0, 0.0774, 0.25], ["Te", "8f", 0, 0.3616, 0.0539]], "relaxed_in": "r²SCAN+rVV10", "starting_structure": "a calculated one from the Open Quantum Materials Database"}, "ground_state": {"method": "r²SCAN+rVV10", "program": "dft", "energy_above_hull_meV_per_atom": 65, "magnetic_order": "none"}, "run_times": {"this_property": ["r²SCAN+rVV10 single point with band energies, 6 runs (12 atoms, 24 k-points): from 8 s (bands at 34 k-points) to 28 s (bands at 193 k-points) on 16 vCPUs, summing to 1.9 min.", "r²SCAN+rVV10 single point with band energies (12 atoms, 24 k-points, bands at 1 k-point): 12 s on 4 vCPUs (AMD EPYC).", "BoltzTraP2, band interpolation and Boltzmann transport (12 atoms, 6 bands, 708 irreducible k-points): 14 s on 4 vCPUs (AMD EPYC).", "Together these used 33 vCPU-minutes."]}}